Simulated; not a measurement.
{"formula": "KMgPO4·H2O", "space_group": "Pmn2_1", "property": "lattice thermal conductivity", "of": {"temperature_K": 300}, "method": {"name": "harmonic phonons by finite displacements in r²SCAN", "program": "Our DFT code for the forces and phonopy 4.13 for the interpolation, with our own scripts for the force constants and sums", "known_error": "In our tests of r²SCAN, 11 of 136 crystals with a measured structure had an imaginary mode, and in 7 crystals whose lowest mode was at 20i to 73i cm⁻¹, VASP's lay within 9 cm⁻¹ of it."}, "notes": ["Wavevectors q are in the reciprocal axes of the conventional cell.", "The remaining notes are on the crystal's structure and ground state.", "The gap in r²SCAN is typically 20 to 30% too narrow, by our tests."], "caution": "Some of these results are doubtful; see the notes after them.", "values": {"conductivity_W_per_m_K": null}, "structure": {"cell": {"a": 5.575, "b": 8.227, "c": 4.753}, "sites": [["K", "2a", 0, 0.0414, 0], ["Mg", "2a", 0, 0.4831, 0.1261], ["H", "4b", 0.1394, 0.3017, 0.5499], ["P", "2a", 0, 0.7105, 0.5575], ["O", "2a", 0, 0.2887, 0.4278], ["O", "2a", 0, 0.6798, 0.8748], ["O", "2a", 0, 0.8915, 0.4952], ["O", "4b", 0.2204, 0.6239, 0.4174]], "relaxed_in": "r²SCAN", "starting_structure": "a measured one from the Crystallography Open Database"}, "ground_state": {"method": "r²SCAN", "program": "our DFT code", "energy_above_hull_meV_per_atom": 0, "magnetic_order": "none"}, "notes_on_the_results": {"notes": ["No conductivity was calculated, since the Boltzmann equation needs every phonon to be real.", "There are imaginary modes at 4 of the 8 wavevectors that were calculated. The lowest calculated mode is 152i cm⁻¹ at q = (0, 1/2, 1/2). It has 47% of its kinetic energy on H and 43% on O. H moves furthest. So the crystal would distort at 0 K, unless zero-point motion prevents it. Heat can make such a structure stable, which harmonic phonons can't show."]}, "run_times": {"this_property": ["Our DFT code, r²SCAN single point, 37 runs (20 atoms, 64 k-points): 20 to 30 s each on 4 vCPUs (AMD EPYC), summing to 15 min.", "Our DFT code, r²SCAN single point, 114 runs (40 atoms, 32 k-points): 10 to 23 s each on 16 vCPUs, summing to 29 min.", "Our DFT code, r²SCAN DFPT permittivity and Born charges with their ground state (20 atoms, 48 k-points, further k-points of its own for the field's response): 15 s on 16 vCPUs (AMD EPYC).", "phonopy, phonon spectrum and thermal properties from given force constants (20 atoms): 10 s on 4 vCPUs (Intel Xeon).", "phonopy, phonon density of states from given force constants (20 atoms): 3 s on 4 vCPUs (Intel Xeon).", "Together these used 8.8 vCPU-hours."]}}